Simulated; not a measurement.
{"formula": "ZnGa2Se2S2", "space_group": "C2", "property": "second-order optical susceptibility", "method": {"name": "r²SCAN perturbation theory to third order, for the electrons at low frequency with the ions held", "program": "The DFT code, with our own scripts for the figures over directions", "known_error": "In our tests on 17 crystals with gaps over 1.5 eV in r²SCAN, a main entry was typically 15% from the one measured with infrared light and at worst 3 times it, in NaNO₂, and small entries were far rougher."}, "notes": ["The response has local fields but no excitons, and keeps r²SCAN's own gap, which is about 2.3 eV on its k-mesh, though a mesh can miss the band edges.", "d is half of χ⁽²⁾, in Voigt's notation with x along a, y along b and z normal to both. Symmetry, and Kleinman's at low frequency, gives the entries that aren't listed, and all change sign in the inverted crystal.", "A powder's d is Kurtz and Perry's root mean square over orientations, which ignores phase matching. The largest d is a size, without its sign.", "A direction in square brackets is a lattice vector's.", "The remaining notes are on the crystal's structure and ground state.", "The gap in r²SCAN is typically 20 to 30% too narrow, by our tests."], "values": {"powder_d_pm_per_V": 20.5, "largest_d_with_pump_and_harmonic_polarised_alike_pm_per_V": 28.7, "light_polarised_for_that_d": "along [210]", "d_pm_per_V": {"d16": 24.5, "d23": -24.0, "d22": 1.82, "d14": 1.11}, "refractive_indices_for_light_polarised": {"at θ = 83° from z and φ = 0° from x": 2.466, "at θ = 7° from z and φ = 180° from x": 2.472, "along b": 2.478}, "miller_ratio_pm_per_V": 0.154}, "structure": {"cell": {"a": 7.623, "b": 10.638, "c": 5.431, "beta": 134.11}, "sites": [["Zn", "2a", 0, 0, 0], ["Ga", "2a", 0, 0.4975, 0], ["Ga", "2b", 0, 0.7401, 0.5], ["Se", "4c", 0.2324, 0.3619, 0.4951], ["S", "4c", 0.2434, 0.6241, -0.0026]], "relaxed_in": "r²SCAN", "starting_structure": "a calculated one from the Open Quantum Materials Database"}, "ground_state": {"method": "r²SCAN", "program": "dft", "energy_above_hull_meV_per_atom": 6, "magnetic_order": "none"}, "notes_on_the_results": {"notes": ["Miller's ratio is the powder's d over the cube of the mean linear susceptibility. The run bounds its own numerical error at 0.06 pm/V in an entry of d."]}, "run_times": {"this_property": ["r²SCAN DFPT Raman tensors and χ⁽²⁾ with their ground state (7 atoms, 80 k-points, 441-point k-mesh for the density and further k-points of its own for the field's response): 3.0 min on 16 vCPUs (Intel Xeon)."]}}